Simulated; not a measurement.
{"formula": "Sr2PtBiN", "space_group": "P4/mmm", "property": "electric field gradients and quadrupole couplings", "method": {"name": "r²SCAN+rVV10", "program": "dft", "known_error": "In our tests on 74 crystals, 83 quadrupole couplings of various elements lay typically 10% from the measured ones, and within 25% four times in five, though small ones can be far off."}, "notes": ["The gradients are for atoms at rest. Vzz is the tensor's principal value of largest size. A coupling is the size of eQVzz/h, for the isotope's tabulated quadrupole moment Q (Stone, IAEA, INDC(NDS)-0833, 2021, and for Bi arXiv:2503.19488). The gradients are calculated with harder PAW data than usual, which can change the gradients at elements other than Bi by about a tenth.", "Spin–orbit coupling is left out, which can move the gradients at and beside Pt and Bi. In our tests it moved some heavy elements' by next to nothing, and Bi's in Bi₂Se₃ by over half."], "caution": "Some of these results are doubtful; see the notes after them.", "values": {"sites": {"Sr": {"Vzz_1e21_V_per_m2": 3.36, "asymmetry": 0.48, "isotope": "87Sr", "quadrupole_coupling_size_MHz": 24.8, "highest_NQR_line_MHz": 4.05}, "Pt": {"Vzz_1e21_V_per_m2": null}, "Bi": {"Vzz_1e21_V_per_m2": 72.8, "asymmetry": 0.0, "Vzz_axis": "along c (towards a neighbouring Bi)", "isotope": "209Bi", "quadrupole_coupling_size_MHz": 743, "highest_NQR_line_MHz": 124}, "N": {"Vzz_1e21_V_per_m2": -2.55, "asymmetry": 0.0, "isotope": "14N", "quadrupole_coupling_size_MHz": 1.26, "highest_NQR_line_MHz": 0.947}}}, "structure": {"cell": {"a": 5.723, "c": 3.774}, "sites": [["Sr", "2e", 0, 0.5, 0.5], ["Pt", "1a", 0, 0, 0], ["Bi", "1c", 0.5, 0.5, 0], ["N", "1b", 0, 0, 0.5]], "relaxed_in": "r²SCAN+rVV10", "starting_structure": "a calculated one from the Alexandria database"}, "ground_state": {"method": "r²SCAN+rVV10", "program": "dft", "energy_above_hull_meV_per_atom": 55, "magnetic_order": "none"}, "notes_on_the_results": {"notes": ["In 10²¹ V/m², Vzz comes out as −61.4 (asymmetry 0.00) at Pt. That isn't given as a value, since it's what is left of large parts that cancel, on which our codes have disagreed.", "At Bi, a coarser mesh of k-points changes the gradient by 5%.", "By Löwdin's projections, Bi's p orbital along the axis of Vzz holds 1.07 electrons, and the two across it 1.34 each on average. These counts move charge from anions to cations, so they compare only between sites with like neighbours, and to about 0.03 electron. In our tests such counts followed large changes of a gradient, but not always those of about 10%.", "At Sr and N, a coarser mesh of k-points may change the gradient by up to a quarter, or by 0.04 × 10²¹ V/m² where it is small."]}, "run_times": {"this_property": ["r²SCAN+rVV10 single point with electric field gradients (5 atoms, 2,940 k-points, 800 eV cutoff): 26 s on 16 vCPUs (AMD EPYC).", "r²SCAN+rVV10 single point with electric field gradients (5 atoms, 1,536 k-points, 800 eV cutoff): 44 s on 4 vCPUs (AMD EPYC).", "r²SCAN+rVV10 single point (5 atoms, 648 k-points): 14 s on 4 vCPUs (AMD EPYC).", "Together these used 11 vCPU-minutes."]}}